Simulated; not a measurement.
{"film": "amorphous Ga–Zn oxide (Ga:Zn = 2:1)", "defect": "none", "method": "Plane-wave PAW DFT in VASP 6.6.1, with the potentials In_d, Ga_d_GW, Zn, O and H, at 450 eV, in a periodic amorphous cell of about 72 metal atoms, made self-consistent at the one k-point (¼, ¼, ¼). Each run begins with a rough one in PBEsol, which in a charged cell gives a BRMIX warning, as it starts from neutral atoms. Every run is a single point at a structure that r²SCAN relaxed in our DFT code, in a cell that a learned potential had quenched. The O K edge is the absorption of X-rays by one O's 1s electron, in the dipole approximation, as the mean of three polarisations. The cell is made self-consistent, without spin, with a whole 1s electron or half of one taken from that O and from the cell, in the meta-GGA r²SCAN or LAK. With that density held, the empty levels are found at four special k-points. A line's energy is its level, plus the cost in total energy of the whole hole in the same functional, plus one constant for each method, which puts crystalline ZnO's highest peak at 537.6 eV, the median of seven published spectra, which span 1.1 eV. Lines are Gaussians, 1 eV wide at half height, and there are no vibrations or excitations of a second electron. Everything is for 528 to 548 eV. The edge is where the cross-section first reaches 0.25 Mb, the mean energy is weighted by it, and a peak is a maximum that stands out by 3% of the highest. An initial-state shift is the depth of r²SCAN's 1s level with no hole, less the mean in the perfect cell. The O were drawn at random. In, Ga and Zn count as bonded to O within 2.65, 2.35 and 2.5 Å, and to H within 2.45, 2.2 and 2.25, and H to O within 1.3.", "film's_making": "The film is modelled by 8 cubic, periodic and stoichiometric cells of 168 atoms, with no surface and no hydrogen of their own. A learned potential cooled each from a melt, at 10 K/ps from 1,900 to 700 K, at no pressure. r²SCAN relaxed the cells to zero pressure, though a cube keeps a shear stress of about 1 GPa, and aged them: it put a vacancy (neutral, and +2) or a proton at each O, or a hydride beside each metal atom, relaxed, undid that and relaxed again, and kept any form that was over 0.04 eV lower with no O–O or metal–metal bond. A wider search can still find lower ones. A sputtered or ALD film isn't made so, and its structure may differ.", "known_errors": "At three sites in r²SCAN with a whole hole, a 3×3×3 mesh in place of the four k-points changed the cross-section by 1% on average, and moved the edge and peaks by at most 0.1 eV, though a faint peak can come or go. No larger cell was tried, and no second code has repeated a spectrum.", "lab_check": "Six measured peaks of crystalline β-Ga₂O₃, In₂O₃ and Mg(OH)₂ were compared with our nearest ones. On the scale that we had fixed beforehand, from the highest peaks of ZnO and MgO, r²SCAN's with a whole hole were 1.0 eV off on average, or 30% of the peaks' spacing, which misses our bar of 15%. That matched different peaks of MgO, so after seeing the spectra we set the scale here on ZnO alone. On it the miss is 0.5 eV (15%) with a whole hole in either functional, which is no fresh test. Half a hole does as well on the oxides, but gives no separate first peak in the hydroxide. The heights weren't checked, and we found no measured spectrum of a film like these or of a defect.", "series": "O K edges: perfect cells of amorphous Ga–Zn oxide (Ga:Zn = 2:1)", "cell": {"name": "cell 5", "atoms": "Ga48 Zn24 O96", "side_Å": 12.79, "film's_density_g/cm³": 5.08}, "atoms": [{"O": "atom 148", "neighbours_(and_how_many_O_each_metal_has)": "Ga at 1.83 Å (4 O), Ga at 1.85 Å (4 O), Zn at 1.97 Å (4 O)", "initial-state_shift_in_r²SCAN_eV": 0.06, "cross-section_in_Mb_at_every_0.5_eV_from_528_eV": {"r²SCAN, whole hole": "0.00 0.00 0.00 0.00 0.00 0.00 0.00 0.01 0.04 0.12 0.26 0.50 0.85 1.08 1.04 1.04 1.12 1.12 1.10 1.02 0.92 0.87 0.76 0.62 0.52 0.52 0.49 0.41 0.33 0.30 0.30 0.33 0.34 0.35 0.35 0.36 0.36 0.33 0.30 0.32 0.36"}, "peaks_in_eV_(and_Mb)": {"r²SCAN, whole hole": "534.6 (1.09), 536.2 (1.12), 545.8 (0.37)", "r²SCAN, half a hole": "538.0 (1.28)", "LAK, whole hole": "535.8 (1.09), 545.6 (0.35)"}, "edge_eV": {"r²SCAN, whole hole": 532.96, "r²SCAN, half a hole": 533.07, "LAK, whole hole": 532.92}, "mean_energy_eV": {"r²SCAN, whole hole": 538.71, "r²SCAN, half a hole": 539.2, "LAK, whole hole": 538.67}}, {"O": "atom 77", "neighbours_(and_how_many_O_each_metal_has)": "Ga at 1.83 Å (4 O), Ga at 1.87 Å (4 O), Zn at 2.00 Å (4 O)", "initial-state_shift_in_r²SCAN_eV": 0.16, "cross-section_in_Mb_at_every_0.5_eV_from_528_eV": {"r²SCAN, whole hole": "0.00 0.00 0.00 0.00 0.00 0.00 0.00 0.03 0.09 0.21 0.41 0.71 0.93 1.02 1.09 1.11 1.13 1.08 0.98 1.02 1.04 0.81 0.58 0.45 0.42 0.46 0.48 0.46 0.38 0.31 0.30 0.30 0.30 0.31 0.32 0.32 0.36 0.36 0.33 0.32 0.32"}, "peaks_in_eV_(and_Mb)": {"r²SCAN, whole hole": "536.0 (1.13), 537.8 (1.06), 541.0 (0.48), 546.3 (0.36)", "r²SCAN, half a hole": "536.0 (1.21), 537.8 (1.44), 540.7 (0.69), 545.9 (0.42)", "LAK, whole hole": "535.8 (1.15), 537.8 (1.03), 541.0 (0.47), 546.3 (0.35)"}, "edge_eV": {"r²SCAN, whole hole": 532.63, "r²SCAN, half a hole": 532.75, "LAK, whole hole": 532.59}, "mean_energy_eV": {"r²SCAN, whole hole": 538.49, "r²SCAN, half a hole": 538.96, "LAK, whole hole": 538.46}}, {"O": "atom 122", "neighbours_(and_how_many_O_each_metal_has)": "Ga at 1.84 Å (4 O), Ga at 1.87 Å (4 O), Zn at 1.93 Å (4 O)", "initial-state_shift_in_r²SCAN_eV": 0.14, "cross-section_in_Mb_at_every_0.5_eV_from_528_eV": {"r²SCAN, whole hole": "0.00 0.00 0.00 0.00 0.00 0.00 0.00 0.02 0.07 0.19 0.46 0.87 1.13 1.04 0.89 0.79 0.74 0.73 0.77 0.84 0.89 0.86 0.81 0.75 0.67 0.61 0.50 0.44 0.43 0.39 0.35 0.33 0.34 0.35 0.34 0.35 0.37 0.37 0.38 0.39 0.40"}, "peaks_in_eV_(and_Mb)": {"r²SCAN, whole hole": "534.1 (1.13), 538.0 (0.89)", "r²SCAN, half a hole": "534.6 (0.97), 538.4 (1.08), 540.2 (0.93)", "LAK, whole hole": "534.0 (1.05), 537.9 (0.87)"}, "edge_eV": {"r²SCAN, whole hole": 532.64, "r²SCAN, half a hole": 532.7, "LAK, whole hole": 532.53}, "mean_energy_eV": {"r²SCAN, whole hole": 538.84, "r²SCAN, half a hole": 539.28, "LAK, whole hole": 538.8}}, {"O": "atom 130", "neighbours_(and_how_many_O_each_metal_has)": "Ga at 1.83 Å (4 O), Ga at 1.86 Å (4 O), Zn at 1.89 Å (4 O)", "initial-state_shift_in_r²SCAN_eV": 0.03, "cross-section_in_Mb_at_every_0.5_eV_from_528_eV": {"r²SCAN, whole hole": "0.00 0.00 0.00 0.00 0.00 0.00 0.00 0.01 0.03 0.11 0.24 0.39 0.68 1.14 1.33 1.18 1.03 1.08 1.25 1.23 0.93 0.69 0.61 0.54 0.45 0.40 0.37 0.35 0.34 0.34 0.37 0.44 0.45 0.39 0.35 0.32 0.29 0.29 0.33 0.37 0.37"}, "peaks_in_eV_(and_Mb)": {"r²SCAN, whole hole": "534.9 (1.33), 537.2 (1.28), 543.8 (0.46)", "r²SCAN, half a hole": "537.3 (1.47), 543.4 (0.55)", "LAK, whole hole": "534.9 (1.33), 537.1 (1.22), 543.7 (0.45)"}, "edge_eV": {"r²SCAN, whole hole": 533.03, "r²SCAN, half a hole": 533.44, "LAK, whole hole": 533.02}, "mean_energy_eV": {"r²SCAN, whole hole": 538.73, "r²SCAN, half a hole": 539.25, "LAK, whole hole": 538.66}}, {"O": "atom 82", "neighbours_(and_how_many_O_each_metal_has)": "Ga at 1.84 Å (4 O), Ga at 1.84 Å (5 O), Zn at 2.05 Å (4 O)", "initial-state_shift_in_r²SCAN_eV": 0.05, "cross-section_in_Mb_at_every_0.5_eV_from_528_eV": {"r²SCAN, whole hole": "0.00 0.00 0.00 0.00 0.00 0.00 0.00 0.03 0.10 0.29 0.58 0.75 0.80 0.88 0.93 0.94 0.86 0.78 0.81 0.98 1.04 0.90 0.77 0.70 0.59 0.48 0.45 0.47 0.46 0.44 0.41 0.38 0.33 0.31 0.31 0.32 0.32 0.31 0.31 0.33 0.35"}, "peaks_in_eV_(and_Mb)": {"r²SCAN, whole hole": "535.3 (0.94), 537.8 (1.05)", "r²SCAN, half a hole": "535.5 (0.97), 537.8 (1.12)", "LAK, whole hole": "534.9 (0.94), 537.8 (0.99)"}, "edge_eV": {"r²SCAN, whole hole": 532.41, "r²SCAN, half a hole": 532.43, "LAK, whole hole": 532.34}, "mean_energy_eV": {"r²SCAN, whole hole": 538.69, "r²SCAN, half a hole": 539.14, "LAK, whole hole": 538.67}}, {"O": "atom 75", "neighbours_(and_how_many_O_each_metal_has)": "Zn at 1.86 Å (4 O), Ga at 1.89 Å (5 O), Ga at 1.92 Å (5 O)", "initial-state_shift_in_r²SCAN_eV": -0.21, "cross-section_in_Mb_at_every_0.5_eV_from_528_eV": {"r²SCAN, whole hole": "0.00 0.00 0.00 0.00 0.00 0.00 0.01 0.03 0.09 0.23 0.46 0.69 0.95 1.26 1.30 0.95 0.75 0.71 0.82 0.87 0.78 0.65 0.60 0.61 0.55 0.48 0.45 0.44 0.42 0.39 0.37 0.39 0.44 0.46 0.41 0.37 0.35 0.36 0.42 0.46 0.45"}, "peaks_in_eV_(and_Mb)": {"r²SCAN, whole hole": "534.8 (1.35), 537.4 (0.88), 544.3 (0.46)", "r²SCAN, half a hole": "535.0 (1.32), 537.5 (1.08), 544.2 (0.55)", "LAK, whole hole": "534.7 (1.28), 537.2 (0.84), 544.2 (0.45)"}, "edge_eV": {"r²SCAN, whole hole": 532.54, "r²SCAN, half a hole": 532.58, "LAK, whole hole": 532.43}, "mean_energy_eV": {"r²SCAN, whole hole": 538.86, "r²SCAN, half a hole": 539.2, "LAK, whole hole": 538.85}}, {"O": "atom 138", "neighbours_(and_how_many_O_each_metal_has)": "Ga at 1.84 Å (4 O), Ga at 1.86 Å (4 O), Zn at 1.96 Å (4 O)", "initial-state_shift_in_r²SCAN_eV": 0.11, "cross-section_in_Mb_at_every_0.5_eV_from_528_eV": {"r²SCAN, whole hole": "0.00 0.00 0.00 0.00 0.00 0.00 0.00 0.01 0.04 0.15 0.33 0.57 0.82 0.98 1.04 1.01 0.99 1.07 1.11 1.12 1.02 0.84 0.72 0.64 0.60 0.53 0.46 0.44 0.44 0.40 0.33 0.28 0.27 0.28 0.31 0.33 0.31 0.31 0.33 0.37 0.36"}, "peaks_in_eV_(and_Mb)": {"r²SCAN, whole hole": "535.1 (1.04), 537.4 (1.12)", "r²SCAN, half a hole": "537.8 (1.38), 547.3 (0.43)", "LAK, whole hole": "534.9 (1.05), 537.4 (1.07)"}, "edge_eV": {"r²SCAN, whole hole": 532.79, "r²SCAN, half a hole": 532.94, "LAK, whole hole": 532.72}, "mean_energy_eV": {"r²SCAN, whole hole": 538.7, "r²SCAN, half a hole": 539.23, "LAK, whole hole": 538.62}}, {"O": "atom 79", "neighbours_(and_how_many_O_each_metal_has)": "Ga at 1.87 Å (4 O), Ga at 1.89 Å (4 O), Ga at 2.15 Å (5 O)", "initial-state_shift_in_r²SCAN_eV": 0.01, "cross-section_in_Mb_at_every_0.5_eV_from_528_eV": {"r²SCAN, whole hole": "0.00 0.00 0.00 0.00 0.00 0.00 0.00 0.03 0.08 0.20 0.41 0.75 1.09 1.23 1.09 0.92 0.90 0.90 0.82 0.84 0.92 0.85 0.74 0.68 0.65 0.65 0.62 0.49 0.37 0.32 0.29 0.27 0.27 0.27 0.26 0.29 0.32 0.30 0.31 0.33 0.34"}, "peaks_in_eV_(and_Mb)": {"r²SCAN, whole hole": "534.5 (1.23), 538.0 (0.92)", "r²SCAN, half a hole": "534.6 (1.05), 537.9 (1.26), 540.7 (0.91)", "LAK, whole hole": "534.5 (1.16), 538.0 (0.88)"}, "edge_eV": {"r²SCAN, whole hole": 532.66, "r²SCAN, half a hole": 532.72, "LAK, whole hole": 532.62}, "mean_energy_eV": {"r²SCAN, whole hole": 538.48, "r²SCAN, half a hole": 538.91, "LAK, whole hole": 538.49}}], "mean_spectrum_of_those_atoms": {"cross-section_in_Mb_at_every_0.5_eV_from_528_eV": {"r²SCAN, whole hole": "0.00 0.00 0.00 0.00 0.00 0.00 0.00 0.02 0.07 0.19 0.40 0.65 0.91 1.08 1.09 0.99 0.94 0.93 0.96 0.99 0.94 0.81 0.70 0.62 0.56 0.52 0.48 0.44 0.40 0.36 0.34 0.34 0.34 0.34 0.33 0.33 0.33 0.33 0.34 0.36 0.37", "r²SCAN, half a hole": "0.00 0.00 0.00 0.00 0.00 0.00 0.01 0.03 0.09 0.19 0.32 0.49 0.68 0.86 0.97 1.00 0.99 1.01 1.10 1.21 1.22 1.09 0.95 0.85 0.79 0.74 0.68 0.60 0.53 0.47 0.44 0.43 0.42 0.41 0.40 0.40 0.38 0.38 0.40 0.41 0.41", "LAK, whole hole": "0.00 0.00 0.00 0.00 0.00 0.00 0.01 0.03 0.08 0.21 0.42 0.66 0.89 1.06 1.07 0.98 0.93 0.91 0.93 0.95 0.89 0.75 0.65 0.59 0.53 0.50 0.47 0.42 0.39 0.35 0.33 0.33 0.34 0.33 0.33 0.33 0.33 0.32 0.34 0.35 0.36"}, "peaks_in_eV_(and_Mb)": {"r²SCAN, whole hole": "534.7 (1.11), 537.5 (0.99)", "r²SCAN, half a hole": "537.7 (1.24)", "LAK, whole hole": "534.8 (1.09), 537.4 (0.95)"}, "edge_eV": {"r²SCAN, whole hole": 532.67, "r²SCAN, half a hole": 532.77, "LAK, whole hole": 532.6}, "mean_energy_eV": {"r²SCAN, whole hole": 538.69, "r²SCAN, half a hole": 539.15, "LAK, whole hole": 538.65}}, "run_times": ["r²SCAN ground state, with core levels and field gradients, in VASP (168 atoms): 681 s on 16 vCPUs (AMD EPYC).", "r²SCAN single point with a core hole, and its absorption at that density, in VASP, 8 runs (168 atoms): 1,159 to 2,754 s each on 16 vCPUs (AMD EPYC).", "r²SCAN single point with half a core hole, and its absorption at that density, in VASP, 8 runs (168 atoms): 960 to 3,240 s each on 16 vCPUs (AMD EPYC, Intel Xeon).", "LAK single point with a core hole, and its absorption at that density, in VASP, 8 runs (168 atoms): 1,014 to 2,817 s each on 16 vCPUs (AMD EPYC).", "LAK ground state, with core levels and field gradients, in VASP (168 atoms): 919 s on 16 vCPUs (AMD EPYC)."]}